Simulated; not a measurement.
{"formula": "KHg2AuCl8", "space_group": "P-1", "property": "Bader charges", "method": {"name": "r²SCAN+rVV10, with Bader's analysis of the density", "program": "our DFT code", "known_error": "In our tests on over 100 crystals, our DFT code's and VASP's mean charges of an element differed by 0.01 e in the median, and by about 0.3 e at most, in perchlorates, where our DFT code's match a calculation with all the electrons."}, "notes": ["A Bader charge is not an oxidation state: in a salt it's usually smaller, and in an alloy it also counts how the atoms share the space.", "Our own script averages the atoms' charges, and gives any maximum of the density on a bond between two like atoms of a non-metal or metalloid to those atoms.", "The values leave out spin–orbit coupling.", "The remaining notes are on the crystal's structure and ground state.", "In our tests on compounds of Rh, Ir, Pd, Pt or Au with oxygen or a halogen, the gap in r²SCAN+rVV10 was typically 30 to 50% narrower than HSE06's, which may itself be too wide."], "caution": "The crystal's structure or ground state is in some doubt; see the notes after the results.", "values": {"mean_charges_e": {"K": 0.88, "Hg": 0.89, "Au": 0.86, "Cl": -0.44}, "mean_basin_volumes_Å3": {"K": 22.2, "Hg": 24.5, "Au": 19.6, "Cl": 30.1}}, "structure": {"cell": {"a": 6.252, "b": 7.26, "c": 8.257, "alpha": 82.93, "beta": 64.4, "gamma": 86.62}, "sites": [["K", "1a", 0, 0, 0], ["Hg", "2i", 0.4729, 0.5118, 0.2703], ["Au", "1b", 0, 0, 0.5], ["Cl", "2i", 0.2305, 0.8595, 0.6354], ["Cl", "2i", 0.2938, 0.9218, 0.2288], ["Cl", "2i", 0.214, 0.3815, 0.5537], ["Cl", "2i", 0.2471, 0.3839, 1.0166]], "relaxed_in": "r²SCAN+rVV10", "starting_structure": "a calculated one from the Alexandria database"}, "ground_state": {"method": "r²SCAN+rVV10", "program": "our DFT code", "energy_above_hull_meV_per_atom": 48, "magnetic_order": "none"}, "notes_on_the_results": {"notes": ["The remaining notes are on the crystal's structure and ground state.", "The crystal's relaxation moved far from the starting structure."]}, "run_times": {"this_property": ["Our DFT code, r²SCAN+rVV10 single point with Bader charges (12 atoms, 120 k-points): 21 s on 16 vCPUs (Intel Xeon)."]}}